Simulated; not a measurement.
{"formula": "Zr3Mo", "space_group": "P4/mmm", "property": "electric field gradients and quadrupole couplings", "method": {"name": "r²SCAN", "program": "dft", "known_error": "In our tests on 74 crystals, 83 quadrupole couplings of various elements lay typically 10% from the measured ones, and within 25% four times in five, though small ones can be far off."}, "notes": ["The gradients are for atoms at rest. Vzz is the tensor's principal value of largest size. A coupling is the size of eQVzz/h, for the isotope's tabulated quadrupole moment Q (Stone, IAEA, INDC(NDS)-0833, 2021). A site's number counts its element's sites in the structure's order."], "caution": "Some of these results are doubtful; see the notes after them.", "structure": {"cell": {"a": 3.382, "c": 7.323}, "sites": [["Zr", "1a", 0, 0, 0], ["Zr", "2h", 0.5, 0.5, 0.2845], ["Mo", "1b", 0, 0, 0.5]], "relaxed_in": "r²SCAN", "starting_structure": "a calculated one from the Alexandria database"}, "values": {"sites": {"Zr1": {"Vzz_1e21_V_per_m2": -0.02}, "Zr2": {"Vzz_1e21_V_per_m2": 2.57, "asymmetry": 0.0, "isotope": "91Zr", "quadrupole_coupling_size_MHz": 10.9, "highest_NQR_line_MHz": 3.27}, "Mo": {"Vzz_1e21_V_per_m2": 3.75, "asymmetry": 0.0, "Vzz_axis": "along c", "isotope": "95Mo", "quadrupole_coupling_size_MHz": 2.0, "highest_NQR_line_MHz": 0.599}}}, "ground_state": {"method": "r²SCAN", "program": "dft", "energy_above_hull_meV_per_atom": 98, "magnetic_order": "none"}, "notes_on_the_results": {"notes": ["By Löwdin's projections, Mo's d orbitals hold 5.51 electrons, and dxy + dx²−y² − (dxz + dyz)/2 − dz² is +0.01, with z along the axis of Vzz. These counts move charge from anions to cations, so they compare only between sites with like neighbours, and to about 0.03 electron. A positive imbalance makes Vzz more positive, but uneven p orbitals, which aren't counted, often outweigh it.", "At Zr1 and Zr2, a coarser mesh of k-points may change the gradient by up to a quarter, or by 0.04 × 10²¹ V/m² where it is small.", "At Zr1 the asymmetry comes out as 0.00, and 91Zr's coupling and highest NQR line as 0.103 and 0.031 MHz. Only Vzz is given as a value, and it shows only that the gradient is near zero, since in a metal so small a one may be mostly the k-mesh's noise.", "The remaining notes are on the crystal's structure and ground state.", "Another structure of this formula, one from Alexandria in space group Imm2, lies 38 meV per atom below the crystal."]}, "run_times": {"this_property": ["r²SCAN single point with electric field gradients (4 atoms, 11,638 k-points): 18 s on 16 vCPUs (Intel Xeon).", "r²SCAN single point with electric field gradients (4 atoms, 4,624 k-points): 32 s on 4 vCPUs (Intel Xeon).", "r²SCAN single point (4 atoms, 2,400 k-points): 26 s on 4 vCPUs (Intel Xeon).", "Together these used 8.7 vCPU-minutes."]}}